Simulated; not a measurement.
{"formula": "CdP2", "space_group": "I4_122", "property": "point defect", "of": {"defect": "Ge on P's site"}, "method": {"name": "r²SCAN supercell at one k-point, searched from several starting structures in PBEsol, corrected for its size, and set against HSE06's band edges", "program": "VASP 6.6.1, with our DFT code for the band edges and the permittivity, and pydefect 0.10.1 for the correction", "known_error": "Twenty-four acceptors' levels were 0.26 eV from measured ones on average, and mostly too deep; formation energies were 0.5 eV off for Schottky and Frenkel pairs, nearly all in halides, and a like calculation of neutral oxygen vacancies was 0.8 eV off."}, "notes": ["Charges from +1 to −1 were calculated, in a supercell of 48 atoms whose images lie 11.0 Å apart. There, at one mean-value k-point, away from Γ, VASP relaxed ten defect structures with PBEsol, and then, with r²SCAN, the best at each charge that the defect held. A relaxation stops, often at its first step in the second functional, once it is predicted to gain under 4 meV more in the first or 8 meV in the second, and that gain is counted. One that runs out of steps may have up to 50 meV left. The size correction (after Kumagai and Oba) uses a static permittivity of 12.7 to 14.9 by axis.", "Only the nearest neighbours are listed, so longer bonds may be left out."], "structure": {"cell": {"a": 7.75, "c": 4.481}, "sites": [["Cd", "4a", 0, 0, 0], ["P", "8f", 0.4234, 0.25, 0.125]], "relaxed_in": "r²SCAN", "starting_structure": "a calculated one from the Alexandria database"}, "values": {"host_band_gap_eV": 1.37, "stable_charges": [1, -1], "further_charges_may_be_stable": true, "transition_levels": [{"charges": "+1/-1", "above_valence_band_eV": 0.23, "below_conduction_band_eV": 1.14}], "formation_energy_with_fermi_level_at_valence_band_top_eV": {"+1": 1.28, "0": 1.6, "-1": 1.75}, "formation_energy_with_fermi_level_in_mid_gap_eV": 1.06, "growth_for_these_energies": {"favours_the_defect": "most", "chemical_potentials_from_elements_at_0_K_eV": {"Ge": -0.13, "P": -0.23}, "in_equilibrium_with": ["solid Cd₃P₂ from the Materials Project", "solid CdGeP₂ from the Materials Project"]}}, "ground_state": {"method": "r²SCAN", "program": "our DFT code", "energy_above_hull_meV_per_atom": 20, "magnetic_order": "none"}, "notes_on_the_results": {"notes": ["Aligned by the mean electrostatic potential, HSE06's valence-band top lies 0.26 eV below r²SCAN's, and its conduction-band bottom 0.12 eV above r²SCAN's, whose gap is 0.99 eV with the supercell's settings. Unless it is said below, a deep level stays put while those edges move, so its depth changes by that edge's shift.", "The level (+1/−1) takes more than one electron at once, but there the charge 0 lies 0.09 eV higher, so near that a negative U isn't shown.", "At a charge of −1, it has 2 P at 2.37 Å and 2 Cd at 2.59 Å, where P had 2 P at 2.21 Å and 2 Cd at 2.63 Å. At a charge of +1, it has 2 P at 2.31 Å and 1 Cd at 2.61 Å, where P had 2 P at 2.21 Å and 2 Cd at 2.63 Å (of which 1 Cd is now 3.47 Å away), and lies 0.4 Å off the site.", "The remaining notes are on the crystal's structure and ground state.", "The crystal lies 20 meV per atom above another structure of this formula, one from the Materials Project in space group P4_12_12.", "At its size, the gap in r²SCAN is typically 20 to 40% too narrow, by our tests, and can be under half the real one."]}, "run_times": {"this_property": ["Our DFT code, r²SCAN single point (6 atoms, 81 k-points): 5 s on 4 vCPUs (AMD EPYC).", "Our DFT code, HSE06 single point with band energies (6 atoms, 6×6×6 k-mesh, bands at 1 k-point): 45 s on 16 vCPUs (AMD EPYC).", "Our DFT code, r²SCAN single point with band energies (6 atoms, 192 k-points, bands at 4 k-points): 8 s on 4 vCPUs (AMD EPYC).", "Our DFT code, r²SCAN DFPT Γ-point phonons, permittivity and Born charges with their ground state (6 atoms, 108 k-points, 9×9×9 k-mesh for the density and further k-points of its own for the field's response): 92 s on 4 vCPUs (AMD EPYC).", "pydefect, finite-size charge corrections, 9 runs: 2 to 3 s each on 4 vCPUs (AMD EPYC), summing to 24 s.", "Its runs, timed or not, include those on the perfect crystal, and any on an element, but not those behind its hull of competing phases."]}}